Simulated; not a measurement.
{"formula": "Y4InC2S", "space_group": "P-6m2", "property": "optical response and colour of a metal", "method": {"name": "r²SCAN", "program": "dft", "known_error": "In our tests on 21 metals, its reflectance near 633 nm missed the measured one by 4 percentage points in the median, but by 19 to 28 in copper, TiN and AuAl₂, and in an earlier test by 38 in VN."}, "notes": ["The spectrum is that of independent particles, without local fields or spin–orbit coupling. The free electrons' damping isn't calculated, but taken as 0.1 eV. The transitions between bands are smeared by 0.1 eV, and their lifetimes, which would smooth peaks and dips, are left out.", "A reflectance is a flat surface's at normal incidence, and the colour is that of its mirror reflection in daylight. They and ε are means over polarisations. The film is free-standing and has that mean ε, and the sunlight is AM1.5G. The sphere is far smaller than the wavelength, and a value for a range is a mean over photon energy. The dip is the lowest clear local minimum from 390 to 750 nm, and its place is only rough.", "The lowest plasmon is taken as the first energy at which ε₁ rises through zero with an ε₂ under 2, or under 5 if that zero is sharp. The strongest peak of energy loss can lie far higher. Over 8 eV ε₁ often grazes zero, so the plasmon can be many eV wide, and another zero could have counted. Its energy hasn't been tested against measurement."], "values": {"unscreened_plasma_energy_of_free_electrons_eV": 2.74, "least_unscreened_plasma_energy_over_polarisations_eV": 0.18, "polarisation_of_plasmon_and_onset": "across c", "lowest_plasmon_eV": 13.6, "interband_onset_eV": null, "reflectance_percent": {"450 nm": 26, "550 nm": 36, "633 nm": 40, "650 nm": 41}, "permittivity_at_633_nm": {"ε1": 3.9, "ε2": 9.0}, "dip_in_reflectance": {"wavelength_nm": 410, "reflectance_percent": 25}, "interband_ε2": {"0.5 eV": 3.9, "0.75 eV": 8.8, "1 eV": 15, "1.25 eV": 15, "1.5 eV": 12, "2 eV": 8.9, "3 eV": 5.3, "5 eV": 6.7}, "colour_CIELAB": {"L*": 66, "a*": 1, "b*": 13, "C*": 13}, "sunlight_absorbed_by_an_opaque_piece_percent": 60, "daylight_through_a_10_nm_film_percent": 46, "width_of_hyperbolic_range_eV": 0.28, "absorption_of_a_small_sphere_in_water_um2_per_um3": {"400 to 700 nm": 20, "700 to 1350 nm": 6.7}, "mean_interband_ε2_from_800_to_2500_nm": 12}, "structure": {"cell": {"a": 3.666, "c": 14.577}, "sites": [["Y", "2g", 0, 0, 0.3703], ["Y", "2h", "1/3", "2/3", 0.1857], ["In", "1a", 0, 0, 0], ["C", "2i", "2/3", "1/3", 0.2773], ["S", "1d", "1/3", "2/3", 0.5]], "relaxed_in": "r²SCAN", "starting_structure": "a calculated one from the Open Quantum Materials Database"}, "ground_state": {"method": "r²SCAN", "program": "dft", "energy_above_hull_meV_per_atom": 65, "magnetic_order": "none"}, "notes_on_the_results": {"notes": ["The free electrons' plasma energy is 2.74 eV (3.4 across c and 0.2 along c). The plasmon is given for light polarised across c, where the crystal conducts best. That polarisation's ε₁ first rises through zero at 0.68 eV, but with an ε₂ of 10 that is too damped to count as a plasmon. The lowest zero that is sharp, or has little loss, is the plasmon at 13.60 eV.", "Up to 8 eV, the mean ε₂ of the transitions between bands has local peaks of 18 at 1.1 eV and 8.8 at 4.6 eV. For light polarised across c, the ε₂ of the transitions between bands is already over 1 at 0.3 eV, the lowest energy that is looked at, so no onset is given. A clear window, in which it stays under 1 just above the plasmon, is looked for only where the plasmon lies under 5 eV.", "At 633 nm, by axis, ε is −0.69 + 8.4i across c and 13 + 10i along c.", "Between 0.5 and 5 eV, a small sphere of it in water absorbs with its most prominent peak at 2.52 eV, where its cross-section for each volume is 23 μm² per μm³ and ε is 2.0 + 5.3i for the polarisation that absorbs most. By 5 eV that cross-section has risen further, to 53. The sphere's plasmon needs ε₁ near −3.5 and a small ε₂.", "From 0.3 eV, the lowest energy that is looked at, to 0.58 eV the crystal is hyperbolic: ε₁ is negative for one polarisation and positive for another, and in both larger in size than ε₂. The loss matters least at 0.37 eV, where ε is −57 + 24i across c and 18 + 6.2i along c. Its upper end is set by the negative ε₁, and just beyond it ε is −8.4 + 9.4i across c."]}, "run_times": {"this_property": ["r²SCAN single point with independent-particle optics (8 atoms, 432 k-points, 106 bands, k·p interpolation between the k-points): 58 s on 4 vCPUs (AMD EPYC)."]}}